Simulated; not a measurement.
{"formula": "SrTa2O3(PO4)2", "space_group": "R-3m", "property": "effective masses", "method": {"name": "r²SCAN without spin–orbit coupling or phonons, as the bare bands' conductivity masses, averaged over each edge's carriers at 300 K", "program": "The DFT code and BoltzTraP2 26.3.1", "known_error": "In our tests against HSE06 with spin–orbit coupling, r²SCAN's mean masses were 8% off for the electrons of 12 semiconductors and 13% off for the holes of nine, which were mostly too light."}, "notes": ["A carrier's mass is the harmonic mean over directions.", "The distance to the next band is the least at one k-point, among the states within 0.1 eV of the edge.", "Spin–orbit coupling on its heavy atoms can change the masses markedly.", "The remaining notes are on the crystal's structure and ground state.", "In a wide-gap oxide of Ti, V, Nb, Ta, Mo or W, the gap in r²SCAN is typically 0 to 15% below the measured edge of absorption, by our tests."], "structure": {"cell": {"a": 5.268, "c": 27.808}, "sites": [["Sr", "3a", 0, 0, 0], ["Ta", "6c", 0, 0, 0.1272], ["P", "6c", 0, 0, 0.3937], ["O", "6c", 0, 0, 0.3398], ["O", "9d", 0.5, 0, 0.5], ["O", "18h", 0.1594, 0.8406, 0.5866]], "relaxed_in": "r²SCAN", "starting_structure": "a calculated one, made by putting other elements into a structure from the Materials Project or the Crystallography Open Database and relaxing it with the learned potential PET-OMat"}, "values": {"electron_mass_mₑ": 0.91, "electron_masses_by_direction_mₑ": {"in the ab plane": 0.65, "along c": 4.7}, "electron_density_of_states_mass_mₑ": 1.0, "effective_density_of_conduction_states_at_300_K_per_cm3": 2.7e+19, "conduction_bottom_at": "Γ", "distance_to_the_next_conduction_band_eV": 0.19, "hole_mass_mₑ": 2.5, "hole_masses_by_direction_mₑ": {"in the ab plane": 2.5, "along c": 2.3}, "hole_density_of_states_mass_mₑ": 8.1, "effective_density_of_valence_states_at_300_K_per_cm3": 5.8e+20, "valence_top_at": "Γ", "distance_to_the_next_valence_band_eV": 0.0}, "ground_state": {"method": "r²SCAN", "program": "dft", "energy_above_hull_meV_per_atom": 32, "magnetic_order": "none"}, "notes_on_the_results": {"notes": ["Two bands meet at the valence top."]}, "run_times": {"this_property": ["r²SCAN single point with band energies (16 atoms, 49 k-points, bands at 35 k-points): 12 s on 4 vCPUs (AMD EPYC).", "r²SCAN single point with band energies, 4 runs (16 atoms, 49 k-points): from 10 s (bands at 200 k-points) to 21 s (bands at 320 k-points) on 16 vCPUs (AMD EPYC), summing to 60 s.", "BoltzTraP2, band interpolation and Boltzmann transport (16 atoms, 8 bands, 457 irreducible k-points): 5 s on 4 vCPUs (AMD EPYC).", "Together these used 17 vCPU-minutes."]}}